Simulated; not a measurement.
{"material": "Fm-3m Pt(100) on Pm-3m PdCu₃(100)", "family": "joints between two conductors", "design": {"substrate": "PdCu3", "film": "Pt", "fit": 1}, "method": "One abrupt interface between two stoichiometric slabs in vacuum, at 0 K, with the film strained to the substrate. Each crystal was relaxed beforehand in r²SCAN+rVV10 in VASP. The learned potential PET-MAD ranked its faces and endings, and with D3 chose the arrangement, and but for a ferromagnet set the film's thinning and inner displacements and each slab's far face, which DFT holds as they are. r²SCAN+rVV10 in our DFT code (PAW, 480 eV, dipole correction) relaxed up to 6 Å on each side of the interface, and the same atoms of each slab alone, for up to three pairs of endings. The values are those of the pair with the highest work of separation less what its two cuts cost in the potential.", "check_against_measurements": {"summary": "The works were compared with published values for 30 pairs. The 6 pairs of solid elements, whose values rest on estimated surface energies, were 0.27 J/m² off (root mean square), but the 24 of a metal on a carbide, nitride or boride, mostly measured as liquid drops and then raised by 28% (the median by which the solid metals' calculated surface energies exceed their liquids' measured surface tensions), were 1.3 J/m² too high on average, and their differences hardly beat predicting none (1.15 against 1.26 J/m²). The work functions of 41 faces, nearly all of elements, were 0.31 eV off, and 0.11 eV too low on average. Works between other compounds, and the distance, are unchecked. About a fifth of the library was added after this comparison: most of its magnets, ordered alloys and semimetals, every crystal of over 24 atoms, and those with Pr, Nd or a noble gas.", "properties": {"work of separation": {"bar": "missed, with an error in a change of 1.18 J/m², against a bar of 0.45 and 1.44 for predicting no change", "least_change_taken_as_resolved": "1.45 J/m²"}, "contact potential": {"bar": "missed, with an error in a change of 0.41 eV, against a bar of 0.30 and 0.82 for predicting no change", "least_change_taken_as_resolved": "0.45 eV"}}}, "known_limit": "Where a line on other endings gives only their values, their warnings weren't printed. Such an ending may have a field, charge in its bands, next to no gap or rearranged atoms, as about half of those in a test of junctions did.", "warnings": ["Nothing tests whether the two crystals would react, or whether this interface could be grown. Other faces, endings or oxygen contents can give very different values."], "substrate": {"formula": "PdCu3", "space_group": "Pm-3m", "lattice_lengths_A": [3.665, 3.665, 3.665], "face": "(100)", "cells_in_the_ending": 1, "outer_planes_before_relaxing": "Cu₂, PdCu at 1.8 Å", "bare_work_function_eV": 4.65}, "film": {"formula": "Pt", "space_group": "Fm-3m", "lattice_lengths_A": [3.935, 3.935, 3.935], "face": "(100)", "cells_in_the_ending": 1, "outer_planes_before_relaxing": "Pt, Pt at 2.0 Å", "bare_work_function_eV": 5.85}, "fit": "9 cells of Pt(100) on 5 of PdCu₃(100), with [01-1] along [012], in 67.2 Å² and 134 atoms; the film is strained by −1.8% and −1.8% in the plane and +2.8% along its normal", "values": {"work_of_separation_J_per_m2": 4.26, "shortest_distance_across_A": 2.47, "contact_potential_eV": 1.2}, "standard_errors": {}, "definitions": {"work_of_separation_J_per_m2": "The energy to part the interface into two relaxed slabs, with the film still strained.", "shortest_distance_across_A": "The shortest distance between an atom of the substrate and one of the film.", "contact_potential_eV": "The film's work function less the substrate's, on the bare faces that join."}, "search": ["the learned potential PET-MAD, with D3's dispersion, relaxed 32 placings of 2 pairs of endings, and has a work of separation of 4.48 J/m² for this one", "PdCu₃ ends, before relaxing and in one cell of its face, in Cu₂, PdCu at 1.8 Å"], "other_endings": ["in the same DFT with PdCu₃ ending in PdCu, Cu₂ at 1.8 Å, which ranks 0.41 J/m² behind: contact potential +0.91 eV and work of separation 3.84 J/m²"], "bonding": "shortest distance across 2.47 Å (Pt–Cu, the film's atom first); contacts within 1.17 times their covalent radii and 0.7 Å of both atoms' shortest: Pt–Cu 49.1 per nm² at 2.47–3.13 Å", "structure": {"cell_A": [[3.665, 7.33, 0.0], [-7.33, 3.665, 0.0], [0.0, 0.0, 38.4]], "symbols": "Pd Cu Cu Cu Pd Cu Cu Cu Pd Cu Cu Cu Pd Cu Cu Cu Pd Cu Cu Cu Pd Cu Cu Cu Pd Cu Cu Cu Pd Cu Cu Cu Pd Cu Cu Cu Pd Cu Cu Cu Pd Cu Cu Cu Pd Cu Cu Cu Pd Cu Cu Cu Pd Cu Cu Cu Pd Cu Cu Cu Pd Cu Cu Cu Pd Cu Cu Cu Pd Cu Cu Cu Pd Cu Cu Cu Pd Cu Cu Cu Pt Pt Pt Pt Pt Pt Pt Pt Pt Pt Pt Pt Pt Pt Pt Pt Pt Pt Pt Pt Pt Pt Pt Pt Pt Pt Pt Pt Pt Pt Pt Pt Pt Pt Pt Pt Pt Pt Pt Pt Pt Pt Pt Pt Pt Pt Pt Pt Pt Pt Pt Pt Pt Pt", "substrate_atoms": 80, "positions_from_the_learned_potential_A": [[-3.67, 3.66, 6.77], [-1.83, 5.5, 6.93], [-3.66, 5.5, 8.61], [-1.83, 3.66, 8.61], [-3.67, 3.66, 10.44], [-1.83, 5.5, 10.44], [-3.67, 5.5, 12.24], [-1.83, 3.67, 12.24], [-3.67, 3.67, 14.08], [-1.83, 5.5, 14.08], [-3.68, 5.47, 15.88], [-1.86, 3.68, 15.88], [-3.66, 3.66, 17.8], [-1.86, 5.51, 17.69], [-3.81, 5.55, 19.63], [-1.78, 3.81, 19.64], [-3.67, 7.33, 6.77], [-1.83, 9.16, 6.93], [-3.66, 9.16, 8.61], [-1.83, 7.33, 8.61], [-3.67, 7.33, 10.44], [-1.83, 9.16, 10.44], [-3.67, 9.16, 12.24], [-1.83, 7.33, 12.24], [-3.67, 7.33, 14.08], [-1.83, 9.16, 14.08], [-3.66, 9.15, 15.87], [-1.83, 7.33, 15.89], [-3.7, 7.28, 17.66], [-1.81, 9.15, 17.69], [-3.68, 9.04, 19.44], [-1.83, 7.34, 19.42], [3.66, 7.33, 6.77], [-5.5, 5.5, 6.93], [0.0, 1.83, 8.61], [-5.5, 3.66, 8.61], [-3.67, 11.0, 10.44], [-5.5, 5.5, 10.44], [0.0, 1.83, 12.24], [-5.5, 3.67, 12.24], [0.0, 0.0, 14.08], [-5.5, 5.5, 14.08], [-0.0, 1.83, 15.89], [-5.47, 3.66, 15.88], [-3.61, 10.96, 17.66], [-5.51, 5.47, 17.69], [0.0, 1.83, 19.43], [-5.54, 3.51, 19.64], [-0.0, 3.66, 6.77], [1.83, 5.5, 6.93], [0.0, 5.5, 8.61], [1.83, 3.66, 8.61], [-0.0, 3.66, 10.44], [1.83, 5.5, 10.44], [0.0, 5.5, 12.24], [-5.5, 7.33, 12.24], [0.0, 3.67, 14.08], [1.83, 5.5, 14.08], [-0.01, 5.51, 15.87], [1.81, 3.66, 15.87], [-0.05, 3.7, 17.67], [1.83, 5.5, 17.65], [0.01, 5.62, 19.44], [1.71, 3.68, 19.44], [-0.0, 7.33, 6.77], [-1.83, 1.83, 6.93], [0.0, 9.16, 8.61], [1.83, 7.33, 8.61], [-0.0, 7.33, 10.44], [-1.83, 1.83, 10.44], [-3.67, 1.83, 12.24], [1.83, 7.33, 12.24], [0.0, 7.33, 14.08], [-1.83, 1.83, 14.08], [-3.65, 1.86, 15.88], [1.85, 7.34, 15.88], [0.04, 7.38, 17.67], [-1.82, 1.85, 17.69], [-3.5, 1.78, 19.64], [1.96, 7.32, 19.44], [-3.05, 7.93, 31.63], [-4.88, 7.32, 29.66], [-3.05, 7.93, 27.65], [-4.82, 7.35, 25.62], [-2.98, 8.05, 23.7], [-4.21, 7.53, 21.46], [-5.49, 3.04, 31.63], [-3.66, 9.76, 29.66], [-5.49, 3.04, 27.65], [-3.69, 9.83, 25.62], [-5.56, 3.25, 23.53], [-3.85, 10.44, 21.46], [-4.27, 5.49, 31.63], [-6.11, 4.88, 29.66], [-4.27, 5.49, 27.65], [-6.07, 4.9, 25.66], [-4.08, 5.56, 23.52], [-5.85, 5.34, 21.45], [-0.61, 6.71, 31.63], [-2.44, 6.1, 29.66], [-0.61, 6.71, 27.65], [-2.42, 6.06, 25.65], [-0.67, 6.6, 23.7], [-1.98, 5.86, 21.46], [-3.05, 1.82, 31.63], [-1.22, 8.54, 29.66], [-3.05, 1.82, 27.65], [-1.24, 8.58, 25.66], [-3.25, 1.76, 23.53], [-1.66, 8.8, 21.46], [-1.83, 4.27, 31.63], [-3.66, 3.65, 29.66], [-1.83, 4.27, 27.65], [-3.66, 3.66, 25.56], [-1.76, 4.08, 23.53], [-3.66, 3.67, 21.47], [1.84, 5.49, 31.63], [0.0, 4.88, 29.66], [1.84, 5.49, 27.65], [0.03, 4.81, 25.62], [1.84, 5.49, 23.38], [0.21, 4.23, 21.47], [-0.61, 0.6, 31.63], [1.23, 7.32, 29.66], [-0.61, 0.6, 27.65], [1.16, 7.29, 25.62], [-0.73, 0.67, 23.7], [0.57, 7.13, 21.47], [0.61, 3.04, 31.63], [-1.22, 2.43, 29.66], [0.61, 3.04, 27.65], [-1.26, 2.42, 25.65], [0.73, 2.98, 23.7], [-1.46, 1.99, 21.47]], "relaxed_positions_A": [[-3.67, 3.66, 6.77], [-1.83, 5.5, 6.93], [-3.66, 5.5, 8.61], [-1.83, 3.66, 8.61], [-3.67, 3.66, 10.44], [-1.83, 5.5, 10.44], [-3.67, 5.5, 12.24], [-1.83, 3.67, 12.24], [-3.67, 3.67, 14.08], [-1.83, 5.5, 14.08], [-3.67, 5.47, 15.89], [-1.86, 3.67, 15.89], [-3.66, 3.66, 17.81], [-1.85, 5.51, 17.7], [-3.82, 5.54, 19.64], [-1.78, 3.82, 19.64], [-3.67, 7.33, 6.77], [-1.83, 9.16, 6.93], [-3.66, 9.16, 8.61], [-1.83, 7.33, 8.61], [-3.67, 7.33, 10.44], [-1.83, 9.16, 10.44], [-3.67, 9.16, 12.24], [-1.83, 7.33, 12.24], [-3.67, 7.33, 14.08], [-1.83, 9.16, 14.08], [-3.66, 9.15, 15.88], [-1.83, 7.33, 15.89], [-3.7, 7.28, 17.68], [-1.81, 9.15, 17.7], [-3.67, 9.04, 19.45], [-1.83, 7.33, 19.44], [3.66, 7.33, 6.77], [-5.5, 5.5, 6.93], [0.0, 1.83, 8.61], [-5.5, 3.66, 8.61], [-3.67, 11.0, 10.44], [-5.5, 5.5, 10.44], [0.0, 1.83, 12.24], [-5.5, 3.67, 12.24], [0.0, 0.0, 14.08], [-5.5, 5.5, 14.08], [0.0, 1.83, 15.89], [-5.46, 3.66, 15.89], [-3.62, 10.96, 17.68], [-5.51, 5.47, 17.7], [0.0, 1.83, 19.44], [-5.54, 3.51, 19.64], [-0.0, 3.66, 6.77], [1.83, 5.5, 6.93], [0.0, 5.5, 8.61], [1.83, 3.66, 8.61], [0.0, 3.66, 10.44], [1.83, 5.5, 10.44], [0.0, 5.5, 12.24], [-5.5, 7.33, 12.24], [0.0, 3.67, 14.08], [1.83, 5.5, 14.08], [-0.01, 5.51, 15.88], [1.82, 3.66, 15.88], [-0.05, 3.7, 17.68], [1.83, 5.5, 17.66], [0.01, 5.63, 19.45], [1.71, 3.67, 19.45], [-0.0, 7.33, 6.77], [-1.83, 1.83, 6.93], [0.0, 9.16, 8.61], [1.83, 7.33, 8.61], [0.0, 7.33, 10.44], [-1.83, 1.83, 10.44], [-3.67, 1.83, 12.24], [1.83, 7.33, 12.24], [0.0, 7.33, 14.08], [-1.83, 1.83, 14.08], [-3.66, 1.86, 15.89], [1.85, 7.34, 15.88], [0.03, 7.38, 17.68], [-1.82, 1.85, 17.7], [-3.5, 1.78, 19.65], [1.96, 7.32, 19.45], [-3.05, 7.94, 31.65], [-4.89, 7.32, 29.69], [-3.05, 7.94, 27.67], [-4.84, 7.35, 25.64], [-2.99, 8.03, 23.73], [-4.21, 7.52, 21.47], [-5.5, 3.05, 31.65], [-3.66, 9.77, 29.69], [-5.5, 3.05, 27.67], [-3.69, 9.81, 25.65], [-5.55, 3.22, 23.55], [-3.85, 10.44, 21.47], [-4.27, 5.49, 31.65], [-6.11, 4.88, 29.69], [-4.27, 5.49, 27.67], [-6.07, 4.89, 25.68], [-4.1, 5.55, 23.55], [-5.86, 5.33, 21.47], [-0.61, 6.71, 31.65], [-2.44, 6.1, 29.69], [-0.61, 6.71, 27.67], [-2.43, 6.07, 25.68], [-0.66, 6.62, 23.73], [-1.99, 5.87, 21.47], [-3.05, 1.83, 31.65], [-1.22, 8.55, 29.69], [-3.05, 1.83, 27.67], [-1.23, 8.58, 25.68], [-3.22, 1.77, 23.56], [-1.66, 8.79, 21.47], [-1.83, 4.27, 31.65], [-3.66, 3.66, 29.69], [-1.83, 4.27, 27.67], [-3.66, 3.66, 25.6], [-1.77, 4.11, 23.55], [-3.66, 3.67, 21.48], [1.83, 5.49, 31.65], [0.0, 4.88, 29.69], [1.84, 5.49, 27.67], [0.03, 4.83, 25.65], [1.84, 5.49, 23.39], [0.2, 4.22, 21.47], [-0.61, 0.61, 31.65], [1.22, 7.32, 29.69], [-0.61, 0.6, 27.67], [1.18, 7.29, 25.65], [-0.71, 0.66, 23.73], [0.57, 7.14, 21.47], [0.61, 3.05, 31.65], [-1.22, 2.44, 29.69], [0.61, 3.05, 27.67], [-1.26, 2.43, 25.68], [0.71, 2.99, 23.73], [-1.45, 2.0, 21.48]], "largest_force_eV_per_A": 0.04}, "run_times": ["structure search with the learned potential PET-MAD and D3 (134 atoms): 282 s on 16 vCPUs (AMD EPYC).", "r²SCAN+rVV10 relaxation of a slab in our DFT code, 5 runs (54 to 134 atoms): 32 to 414 s each on 16 vCPUs (AMD EPYC, Intel Xeon).", "r²SCAN+rVV10 single point of a slab in our DFT code, 5 runs (54 to 134 atoms): 50 to 909 s each on 16 vCPUs (AMD EPYC, Intel Xeon)."]}